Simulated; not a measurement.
{"formula": "CePaN2", "space_group": "R-3m", "property": "electric field gradients and quadrupole couplings", "method": {"name": "r²SCAN", "program": "dft", "known_error": "In our tests on 74 crystals, none a known magnet or with a U, 83 quadrupole couplings lay typically 10% from the measured ones, but small ones can be far off, and in four salts with nearly degenerate d orbitals Fe's Mössbauer splittings were mostly 1.6 to 3 times too large."}, "notes": ["The gradients are for atoms at rest. Vzz is the tensor's principal value of largest size. A coupling is the size of eQVzz/h, for the isotope's tabulated quadrupole moment Q (Stone, IAEA, INDC(NDS)-0833, 2021).", "Spin–orbit coupling is left out, which can move the gradients at and beside Ce and Pa. In our tests it moved some heavy elements' by next to nothing, and Bi's in Bi₂Se₃ by over half.", "The gradients are those of the magnetic state, whose order, uneven filling of the orbitals or slight distortion can give a site a gradient or an asymmetry that the structure's symmetry forbids. Where it makes a site's atoms differ, the largest is given. An NQR line leaves out the hyperfine field of that order, which would split it.", "The remaining notes are on the crystal's structure and ground state.", "Few compounds of Pa have been made, so a missing competing phase is likelier than usual.", "r²SCAN leaves the 4f electron of trivalent Ce at the Fermi level, which can make an insulator a metal. A partly filled 4f shell has several states in r²SCAN, and a calculation can end in one that is up to 0.1 eV per atom above the lowest.", "DFT can miss strong correlation in the 5f bands of protactinium, so the real states at the Fermi level may be quite different.", "r²SCAN can give a metal moments that are too large, or that the real one lacks, and can choose the wrong order."], "values": {"sites": {"Ce": {"Vzz_1e21_V_per_m2": null}, "Pa": {"Vzz_1e21_V_per_m2": null}, "N": {"Vzz_1e21_V_per_m2": 0.32, "asymmetry": 0.18, "Vzz_axis": "at 61° to its shortest bond (to Pa)", "isotope": "14N", "quadrupole_coupling_size_MHz": 0.16, "highest_NQR_line_MHz": 0.127}}}, "structure": {"cell": {"a": 3.554, "c": 17.335}, "sites": [["Ce", "3a", 0, 0, 0], ["Pa", "3b", 0, 0, 0.5], ["N", "6c", 0, 0, 0.2391]], "relaxed_in": "r²SCAN", "starting_structure": "a calculated one, made by putting other elements into a structure from the Materials Project or the Crystallography Open Database and relaxing it with the learned potential PET-OMat"}, "ground_state": {"method": "r²SCAN", "program": "dft", "energy_above_hull_meV_per_atom": 0, "magnetic_order": "antiferromagnetic"}, "notes_on_the_results": {"notes": ["In 10²¹ V/m², Vzz comes out as −5.61 (asymmetry 0.20) at Ce and +29.2 (asymmetry 0.07) at Pa. That isn't given as a value, since the f shell may be partly filled, and this calculation can't be relied on for which of its orbitals are filled.", "By Löwdin's projections, N's p orbital along the axis of Vzz holds 1.33 electrons, and the two across it 1.33 each on average. These counts move charge from anions to cations, so they compare only between sites with like neighbours, and to about 0.03 electron. In our tests an imbalance of under 0.2 electron followed the gradient poorly."]}, "run_times": {"this_property": ["r²SCAN single point with electric field gradients, 2 runs (8 atoms, spin-polarised): 4.2 min (1,458 k-points) and 7.8 min (3,072 k-points) on 16 vCPUs (Intel Xeon).", "r²SCAN single point (8 atoms, 2,000 k-points, spin-polarised): 3.0 min on 16 vCPUs (AMD EPYC).", "Together these used 4.0 vCPU-hours."]}}